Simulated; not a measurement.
{"formula": "K2Ag4Se3", "space_group": "C2/m", "property": "band gap under pressure", "method": {"name": "r²SCAN, from cells of slightly less and more volume with the shape and atoms relaxed, at 0 K", "program": "dft", "known_error": "In our tests of r²SCAN on nine mostly stiff crystals without moments, the gap's dE/d ln V was on average 1.0 eV from the measured one and its dE/dP 7 meV per GPa, though a soft crystal's error per GPa can be many times that."}, "notes": ["The remaining notes are on the crystal's structure and ground state.", "r²SCAN puts Cu's and Ag's filled d levels too high, so such a compound's gap is typically 0.6 to 1.1 eV too narrow, and can close."], "caution": "Some of these results are doubtful; see the notes after them.", "values": {"gap_slope_with_pressure_meV_per_GPa": -0.1, "gap_slope_with_log_volume_eV": 0.0, "least_direct_gap_slope_with_log_volume_eV": 0.0, "hydrostatic_bulk_modulus_GPa": 32.3}, "structure": {"cell": {"a": 18.041, "b": 4.433, "c": 11.891, "beta": 108.21}, "sites": [["K", "4i", 0.1641, 0, 0.3384], ["K", "4i", 0.3142, 0, 0.1577], ["Ag", "4i", 0.084, 0, 0.5799], ["Ag", "4i", 0.0879, 0, 0.0167], ["Ag", "4i", 0.4812, 0, 0.8709], ["Ag", "4i", 0.4908, 0, 0.6223], ["Se", "4i", 0.0338, 0, 0.7769], ["Se", "4i", 0.3372, 0, 0.8839], ["Se", "4i", 0.3537, 0, 0.4592]], "relaxed_in": "r²SCAN", "starting_structure": "a measured one from the Crystallography Open Database"}, "ground_state": {"method": "r²SCAN", "program": "dft", "energy_above_hull_meV_per_atom": 0, "band_gap_eV": 0.23, "magnetic_order": "none"}, "notes_on_the_results": {"notes": ["With 1% less and more volume (steps of 0.01 in ln V), and the shape and atoms relaxed, the pressure changes by +0.33 and −0.31 GPa, which is a bulk modulus of 32.3 GPa. Each 1% of volume changes a by 0.44%, b by 0.21% and c by 0.35%, and the angles too.", "The r²SCAN gap changes by 0 meV when squeezed and by 0 meV when stretched, so dE/d ln V is 0.00 eV and dE/dP is −0.1 meV per GPa.", "The gap stays direct, so the least direct gap has nearly the same slope.", "A slope of under 1 eV in the volume is within the method's error, so even its sign is unsure."]}, "run_times": {"this_property": ["r²SCAN relaxation in a fixed cell, 7 runs (18 atoms, 96 k-points): from 17 s (2 steps) to 50 s (4 steps) on 16 vCPUs, summing to 4.3 min.", "r²SCAN single point with band energies, 3 runs (18 atoms, 60 k-points, bands at 102 k-points): 40 to 58 s each on 16 vCPUs (Intel Xeon), summing to 2.4 min.", "Together these used 1.8 vCPU-hours."]}}